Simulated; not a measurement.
{"formula": "MnTaV2O8", "space_group": "Cmmm", "property": "orbital make-up of the electronic states", "method": {"name": "r²SCAN+U (U = 1.7 eV on Mn and 1 eV on V), with Löwdin's projections of the states", "program": "our DFT code", "known_error": "In our tests on eleven compounds of Cr to Ni, VASP's U, which acts on other orbitals than our DFT code's, gave the d states 1 to 9 points more of the valence edge, in one made the lowest empty state another band's, and moved the d states' centre up by up to 0.4 eV and the anion's p down by up to 0.6 in the five where those were compared, while another choice of orbitals often changes a share by 10 to 60% of itself."}, "notes": ["Our DFT code projects the states on free atoms' orbitals, made orthogonal by Löwdin's method, and our own script averages over energy, so counts and shares are approximate.", "A shell's centre is the mean energy of the middle 80% of its filled states, over all its element's atoms, and its marks are the means around their 10% and 90% points. Its count includes its share of the bonds, so a formally empty shell has one too.", "What a shell has below the lowest energy that is counted, as in the 2s bands of N, O and F, is left out, so its count can be short.", "Energies are from the valence-band top, and states are counted down to −12 eV. A shell may have gaps between its marks, so its centre is a mean and needn't be a level. Weight in a distant band can pull a mark far out, and the centre too.", "The U lowers the filled states of the shell that it acts on and raises the empty ones, so these figures depend on its size.", "The shares of the highest filled and the lowest empty state are means over any states that are degenerate with them. Those within 0.3 eV can differ, since a flatter band nearby can outweigh that state.", "The rest of the states lies in shells that aren't named, such as most elements' outer s, or in no orbital, as between the atoms. Most metals' empty p shells aren't projected on, so their neighbours' counts and shares take in part of that weight.", "These states are calculated without spin–orbit coupling, which would split Ta 5d.", "The remaining notes are on the crystal's structure and ground state.", "In our tests on oxides, the gap in r²SCAN with a U missed measured ones by 0.5 eV on average, and was about as often too wide as too narrow.", "r²SCAN+U can choose the wrong magnetic order, or give one to a crystal that really has none."], "caution": "The crystal's structure or ground state is in some doubt; see the notes after the results.", "structure": {"cell": {"a": 6.422, "b": 6.388, "c": 6.09}, "sites": [["Mn", "2a", 0, 0, 0], ["Ta", "2d", 0, 0, 0.5], ["V", "4l", 0, 0.5, 0.2437], ["O", "4i", 0, 0.3053, 0], ["O", "4j", 0, 0.306, 0.5], ["O", "8o", 0.2075, 0, 0.2588]], "relaxed_in": "r²SCAN+U (U = 1.7 eV on Mn and 1 eV on V)", "starting_structure": "a calculated one from the Alexandria database"}, "values": {"filled_shells": {"Mn 3d": {"electrons_per_atom": 4.9, "centre_eV": -4.27, "lower_mark_eV": -6.3, "upper_mark_eV": -1.4}, "Ta 5d": {"electrons_per_atom": 2.2, "centre_eV": -5.4, "lower_mark_eV": -6.8, "upper_mark_eV": -3.0}, "V 3d": {"electrons_per_atom": 2.9, "centre_eV": -3.55, "lower_mark_eV": -6.4, "upper_mark_eV": -0.5}, "O 2p": {"electrons_per_atom": 4.9, "centre_eV": -3.97, "lower_mark_eV": -6.3, "upper_mark_eV": -1.8}}, "shares_within_0.3_eV_of_the_valence_band_top_percent": {"V 3d": 61, "O 2p": 32, "Mn 3d": 4, "the rest": 2}, "shares_within_0.3_eV_of_the_conduction_band_bottom_percent": {"Mn 3d": 35, "V 3d": 27, "O 2p": 26, "Ta 5d": 5, "the rest": 7}, "shares_of_the_highest_filled_state_percent": {"V 3d": 61, "O 2p": 34, "Mn 3d": 3, "the rest": 2}, "shares_of_the_lowest_empty_state_percent": {"Mn 3d": 44, "V 3d": 22, "O 2p": 21, "Ta 5d": 3, "the rest": 10}, "other_spins_edge_below_the_valence_band_top_eV": 1.02, "other_spins_edge_above_the_conduction_band_bottom_eV": 1.03, "top_and_bottom_have_opposite_spins": false}, "ground_state": {"method": "r²SCAN+U", "program": "our DFT code", "energy_above_hull_meV_per_atom": 47, "magnetic_order": "ferromagnetic"}, "notes_on_the_results": {"notes": ["The remaining notes are on the crystal's structure and ground state.", "The gap depends on the magnetic order: on the k-points of the final runs in r²SCAN+U, an order with opposed spins at +5.5 meV per Mn or V atom has a gap about 0.5 eV wider than the given order's.", "The electrons with a U may settle in several states, and this is the lowest that a search found in this cell."]}, "run_times": {"this_property": ["Our DFT code, r²SCAN+U single point with density of states (12 atoms, 245 k-points, 1,296-point k-mesh for the density of states, spin-polarised): 46 s on 16 vCPUs (Intel Xeon)."]}}